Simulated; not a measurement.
{"material": "amorphous Si₇₆Ba₁₇B₇ oxide", "nominal_atomic_percent": {"B": 2.5, "Ba": 6.08, "O": 64.22, "Si": 27.19}, "how_its_cells_were_made": "The learned potential PET-MAD-S 1.6 cooled 6 melts of about 99 atoms (starting temperature 4300 to 4500 K) at 120 K/ps, with its pressure corrected to DFT's, to 45% of their starting temperature, and then to 300 K in a few ps. VASP, in r²SCAN+rVV10 without spin, then relaxed each glass's atoms and volume at 0 K. Springs kept the hot anions from pairing. So fast a quench leaves more disorder than a real glass has, and the composition may really crystallise or unmix.", "cell": "Number 5 of 6. One cell's values scatter about the glass's.", "atoms_in_the_cell": {"B": 2, "Ba": 6, "O": 63, "Si": 27}, "structure": {"method": "A learned potential's quench, last relaxed in r²SCAN+rVV10 by our DFT code.", "cubic_cell_side_angstrom": 11.61, "positions_angstrom": {"B": [[5.33, 0.88, 3.84], [8.33, 10.02, 2.77]], "Ba": [[8.98, 2.78, 1.91], [10.21, 9.6, 0.04], [2.97, 3.91, 5.12], [7.3, 2.93, 10.18], [11.54, 1.17, 5.62], [11.1, 5.56, 6.2]], "O": [[0.44, 5.14, 11.35], [1.23, 8.62, 3.15], [10.99, 1.27, 2.9], [9.26, 7.09, 1.43], [0.89, 3.37, 6.89], [4.55, 8.09, 1.15], [5.26, 4.41, 0.34], [5.6, 7.87, 3.62], [0.56, 10.81, 1.68], [0.88, 6.5, 1.84], [3.18, 10.34, 6.0], [2.01, 8.74, 7.85], [0.08, 9.43, 9.46], [7.41, 9.8, 3.75], [6.74, 6.73, 1.56], [6.36, 0.76, 2.95], [1.39, 4.79, 8.95], [3.9, 10.02, 11.01], [7.73, 3.04, 4.69], [5.28, 2.05, 4.55], [7.83, 7.3, 10.87], [6.34, 3.76, 2.68], [5.43, 4.55, 5.05], [4.42, 8.3, 7.08], [4.41, 11.52, 4.05], [3.06, 10.07, 1.88], [1.56, 3.99, 1.79], [8.15, 10.92, 1.76], [9.45, 2.13, 10.94], [1.44, 6.17, 4.49], [7.72, 5.65, 8.78], [8.38, 5.2, 6.17], [8.12, 4.83, 0.25], [10.62, 4.58, 2.04], [10.89, 0.1, 10.03], [6.85, 1.2, 0.4], [9.74, 2.88, 6.44], [4.54, 3.63, 9.7], [6.79, 8.44, 5.94], [5.64, 10.48, 1.26], [2.83, 2.69, 11.44], [0.15, 1.54, 0.34], [8.18, 7.33, 3.94], [11.31, 7.35, 7.79], [2.48, 2.39, 8.77], [1.87, 11.29, 9.91], [1.78, 11.01, 3.98], [11.6, 2.58, 9.41], [3.9, 3.16, 2.23], [3.95, 10.46, 8.46], [2.57, 1.37, 5.44], [10.77, 7.16, 3.73], [9.49, 9.26, 2.71], [6.63, 8.07, 8.6], [7.13, 3.54, 7.31], [1.31, 7.24, 9.93], [1.99, 1.4, 2.05], [4.49, 5.76, 2.43], [4.21, 0.92, 10.06], [0.44, 11.38, 7.59], [3.06, 5.55, 10.86], [5.51, 6.14, 10.04], [5.93, 6.17, 7.01]], "Si": [[2.53, 2.78, 1.42], [5.92, 7.8, 7.15], [8.36, 3.5, 6.12], [1.52, 5.69, 10.29], [4.28, 9.68, 0.93], [5.02, 4.3, 1.93], [6.66, 0.1, 1.5], [3.01, 11.56, 4.94], [0.44, 0.89, 1.81], [10.9, 1.67, 10.56], [6.93, 6.82, 9.61], [1.12, 3.25, 8.45], [0.74, 8.12, 8.66], [6.18, 3.4, 4.3], [5.32, 7.13, 2.19], [1.67, 10.08, 2.68], [9.44, 7.61, 2.97], [3.49, 2.37, 10.0], [6.96, 8.34, 4.34], [7.18, 5.2, 7.29], [0.8, 7.06, 3.36], [4.53, 4.99, 10.62], [8.01, 6.34, 0.62], [0.46, 11.01, 9.09], [0.36, 5.02, 1.37], [3.33, 9.48, 7.33], [3.46, 11.07, 9.87]]}}, "density": {"method": "The volume that VASP's r²SCAN+rVV10 gave after the learned potential's quench.", "known_error": "It was 4% from the measured density (root mean square) in 45 oxide glasses and dense films.", "g_per_cm3": 2.77}, "thermal_conductivity": {"method": "Calculated by the harmonic theory of Allen and Feldman, in r²SCAN+rVV10 without spin, by our plane-wave PAW DFT code. That relaxed the cell's atoms again at its volume, to 0.003 eV/Å, and found its force constants by perturbation theory, at 500 eV and Γ. They were interpolated to 4×4×4 wavevectors, with the long-ranged forces of the Born charges. A mode's diffusivity sums its couplings to the others by the heat flux, and we gave that sum's delta function a Gaussian's standard deviation of 1.4 meV, which is four spacings of the lower half of the modes. The modes have Bose–Einstein statistics, and the structure is frozen at every temperature. Anharmonicity, the long free paths of sound waves, any electrons' heat and a film's interfaces are left out.", "known_error": "It usually reads low, and it failed its check on films. For about 55 bulk oxide glasses at room temperature, it gave a median 0.8 of the measured value, and 0.65 to 1.1 for eight in ten. About a quarter of those were measured as diffusivities, which we multiplied by our own heat capacities. For 19 oxide and nitride films the median was 0.8 too, but that range was 0.5 to 1.6, and it predicted the changes between one laboratory's films no better than assuming none. In–Zn and In–Ga–Zn oxides read 0.45 to 0.75, and no oxide of Hf or Zr could be checked. Other temperatures are nearly unchecked, and the cold values can be much lower still, as Si₃N₄'s was at 100 K.", "at_300_k_w_per_m_k": 0.603, "along_x_y_and_z_at_300_k_w_per_m_k": [0.488, 0.697, 0.624], "by_temperature_w_per_m_k": {"100 K": 0.322, "150 K": 0.43, "200 K": 0.505, "250 K": 0.561, "300 K": 0.603, "400 K": 0.661, "500 K": 0.698, "600 K": 0.723}}, "dielectric_response": {"method": "Perturbation theory in r²SCAN+rVV10 by our DFT code, on a shifted 2×2×2 mesh, with the ions' part from the harmonic modes at Γ. One soft mode can dominate that part in a cell.", "known_error": "These weren't themselves checked against measurements. In 356 oxide cells both constants were a median 2% above those of a method in VASP, whose static constant erred by about 25% against measured oxides. That one was 1.6 to 1.8 times too high for five of nine films with much La or Zr, and only 0.4 to 0.6 of the four highest measured constants, those of Nb₂O₅, SrTa₂O₆, LaLuO₃ and a bismuth borate.", "electronic_dielectric_constant": 2.29, "static_dielectric_constant": 5.48, "mean_born_charges_e": {"B": 2.11, "Ba": 2.57, "O": -1.66, "Si": 3.15}}, "run_times": ["r²SCAN+rVV10 relaxation, perturbation theory with a field and Allen–Feldman sums in our DFT code (98 atoms): 479 s on 16 vCPUs (AMD EPYC)."]}